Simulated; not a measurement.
{"formula": "YBO2Se", "space_group": "Cmc2_1", "property": "point defect", "of": {"defect": "N on O's site", "site": ["O", "4a", 0, 0.0315, 0.0808]}, "method": {"name": "r²SCAN supercell at one k-point, searched from several starting structures in PBEsol, relaxed in VASP, given its energies by single points in our DFT code, corrected for its size, and set against HSE06's band edges", "program": "VASP 6.6.1 for the supercells' structures, with our DFT code for their energies, our DFT code for the band edges and the permittivity, and pydefect 0.10.1 for the correction", "known_error": "Twenty-four acceptors' levels were 0.26 eV from measured ones on average, and mostly too deep; formation energies were 0.5 eV off for Schottky and Frenkel pairs, nearly all in halides, and a like calculation of neutral oxygen vacancies was 0.8 eV off. All those tests but the oxygen vacancies' had VASP's energies for the supercells, and not our DFT code's. The cells weren't relaxed again in our DFT code, which would usually change the energies only slightly."}, "notes": ["Charges from +1 to −1 were calculated, in a supercell of 50 atoms whose images lie 9.7 Å apart. There, at one mean-value k-point, away from Γ, VASP relaxed nine defect structures with PBEsol, and then, with r²SCAN, the best at each charge that the defect held. A relaxation stops, often at its first step in the second functional, once it is predicted to gain under 4 meV more in the first or 8 meV in the second, and that gain is counted. One that runs out of steps may have up to 50 meV left. The size correction (after Kumagai and Oba) uses a static permittivity of 6.2 to 11.4 by axis. Of two sites it is on the one that is lowest at a charge of −1, by 1.04 eV in PBEsol. Its other charges were started only there, and on another site its levels may differ.", "The remaining notes are on the crystal's structure and ground state.", "The gap in r²SCAN is typically 20 to 30% too narrow, by our tests."], "caution": "Some of these results are doubtful; see the notes after them.", "structure": {"cell": {"a": 5.635, "b": 16.49, "c": 4.18}, "sites": [["Y", "4a", 0, 0.1805, 0], ["B", "4a", 0, 0.0403, 0.4118], ["O", "4a", 0, 0.0315, 0.0808], ["O", "4a", 0, 0.116, 0.5155], ["Se", "4a", 0, 0.31, 0.5076]], "relaxed_in": "r²SCAN", "starting_structure": "a calculated one from the Open Quantum Materials Database"}, "values": {"host_band_gap_eV": 3.28, "stable_charges": [0, -1], "transition_levels": [{"charges": "0/-1", "above_valence_band_eV": 0.12, "below_conduction_band_eV": 3.16, "kind": "shallow acceptor"}], "formation_energy_with_fermi_level_at_valence_band_top_eV": {"0": 2.42, "-1": 2.54}, "formation_energy_with_fermi_level_in_mid_gap_eV": 0.9, "growth_for_these_energies": {"favours_the_defect": "most", "chemical_potentials_from_elements_at_0_K_eV": {"N": -1.32, "O": -3.32}, "in_equilibrium_with": ["elemental Se", "solid Y₂Se₃ from the Materials Project", "solid BN from the Materials Project", "solid YBO₃ from the Materials Project"]}}, "ground_state": {"method": "r²SCAN", "program": "our DFT code", "energy_above_hull_meV_per_atom": 0, "magnetic_order": "none"}, "notes_on_the_results": {"notes": ["Aligned by the mean electrostatic potential, HSE06's valence-band top lies 0.30 eV below r²SCAN's, and its conduction-band bottom 0.21 eV above r²SCAN's, whose gap is 2.78 eV with the supercell's settings. Unless it is said below, a deep level stays put while those edges move, so its depth changes by that edge's shift.", "The formation energies and levels are from single points in our DFT code with r²SCAN, at the same k-point, on the structures that VASP relaxed: the perfect cell's and the defect's at a charge of −1. The elements' energies are our DFT code's too, as the chemical potentials are. The structures, the spins, the orbitals that decide which states count and the band masses are VASP's. So are r²SCAN's own gap and band edges above.", "The level (0/−1) is shallow: no deeper state of its hole was found by a search that began in PBEsol, and a hydrogen-like model with a calculated band mass of 0.75 free-electron masses binds it by roughly 0.12 eV.", "At a charge of −1, it has 2 B at 1.39 Å, where O had 2 B at 1.39 Å.", "N₂ and O₂ are taken as no richer than at 1000 K and 1 bar, and all else is at 0 K. With the Fermi level less than 0.75 eV below the conduction-band bottom its energy is below zero, so it would form until it had pushed the Fermi level back.", "Only the nearest neighbours are listed, so longer bonds may be left out. HSE06 often makes so wide a gap too narrow, by a few tenths of an eV or, in the widest, by over 2 eV, so levels may lie further from one edge or both than is given, and one just inside the true gap may be missed. The edges' error also passes into the formation energies of charged states, and of those with a shallow or localised carrier."]}, "run_times": {"this_property": ["Our DFT code, r²SCAN single point (10 atoms, 48 k-points): 8 s on 4 vCPUs (AMD EPYC).", "Our DFT code, HSE06 single point with band energies (10 atoms, 48 k-points, bands at 2 k-points): 8.1 min on 16 vCPUs (AMD EPYC).", "Our DFT code, r²SCAN single point with band energies (10 atoms, 105 k-points, bands at 4 k-points): 11 s on 4 vCPUs (AMD EPYC).", "Our DFT code, r²SCAN DFPT Γ-point phonons, permittivity and Born charges with their ground state (10 atoms, 48 k-points, further k-points of its own for the field's response): 30 s on 16 vCPUs (AMD EPYC).", "pydefect, finite-size charge corrections, 9 runs: 2 to 3 s each on 4 vCPUs, summing to 20 s.", "Our DFT code, r²SCAN single point, 2 runs (50 atoms, 1 k-point): 18 s (charged cell) and 21 s on 4 vCPUs (Intel Xeon).", "Its runs, timed or not, include those on the perfect crystal, and any on an element, but not those behind its hull of competing phases."]}}